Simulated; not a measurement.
{"formula": "BaSr8In2", "space_group": "C2/m", "property": "electric field gradients and quadrupole couplings", "method": {"name": "r²SCAN", "program": "dft", "known_error": "In our tests on 74 crystals, none a known magnet or with a U, 83 quadrupole couplings lay typically 10% from the measured ones, but small ones can be far off, and in four salts with nearly degenerate d orbitals Fe's Mössbauer splittings were mostly 1.6 to 3 times too large."}, "notes": ["The gradients are for atoms at rest. Vzz is the tensor's principal value of largest size. A coupling is the size of eQVzz/h, for the isotope's tabulated quadrupole moment Q (Stone, IAEA, INDC(NDS)-0833, 2021). A site's number counts its element's sites in the structure's order.", "Spin–orbit coupling is left out, which can move the gradients at and beside In. In our tests it moved some heavy elements' by next to nothing, and Bi's in Bi₂Se₃ by over half.", "The gradients are those of the magnetic state, whose order, uneven filling of the orbitals or slight distortion can give a site a gradient or an asymmetry that the structure's symmetry forbids. Where it makes a site's atoms differ, the largest is given. An NQR line leaves out the hyperfine field of that order, which would split it."], "caution": "Some of these results are doubtful; see the notes after them.", "structure": {"cell": {"a": 21.634, "b": 5.5, "c": 9.735, "beta": 112.66}, "sites": [["Ba", "2a", 0, 0, 0], ["Sr", "4i", 0.1076, 0, 0.4956], ["Sr", "4i", 0.1847, 0, 0.9388], ["Sr", "4i", 0.3089, 0, 0.698], ["Sr", "4i", 0.4526, 0, 0.269], ["In", "4i", 0.2987, 0, 0.3036]], "relaxed_in": "r²SCAN", "starting_structure": "a calculated one from the Alexandria database"}, "values": {"sites": {"Ba": {"Vzz_1e21_V_per_m2": null}, "Sr1": {"Vzz_1e21_V_per_m2": 5.07, "asymmetry": 0.21, "isotope": "87Sr", "quadrupole_coupling_size_MHz": 37.4, "highest_NQR_line_MHz": 6.2}, "Sr2": {"Vzz_1e21_V_per_m2": 4.52, "asymmetry": 0.94, "isotope": "87Sr", "quadrupole_coupling_size_MHz": 33.3, "highest_NQR_line_MHz": 5.13}, "Sr3": {"Vzz_1e21_V_per_m2": null}, "Sr4": {"Vzz_1e21_V_per_m2": -3.15, "asymmetry": 0.57, "isotope": "87Sr", "quadrupole_coupling_size_MHz": 23.2, "highest_NQR_line_MHz": 3.77}, "In": {"Vzz_1e21_V_per_m2": -10.6, "asymmetry": 0.78, "Vzz_axis": "along b", "isotope": "115In", "quadrupole_coupling_size_MHz": 198, "highest_NQR_line_MHz": 31.3}}}, "ground_state": {"method": "r²SCAN", "program": "dft", "energy_above_hull_meV_per_atom": 54, "magnetic_order": "ferromagnetic", "kind_of_order_is_decided_in_this_method": false}, "notes_on_the_results": {"notes": ["In 10²¹ V/m², Vzz comes out as +3.83 (asymmetry 0.49) at Ba and +0.95 (asymmetry 0.88) at Sr3. That isn't given as a value, since it changes much with the k-points.", "At In, a coarser mesh of k-points changes the gradient by 6%.", "At Sr1, Sr2 and Sr4, a coarser mesh of k-points may change the gradient by up to a quarter, or by 0.04 × 10²¹ V/m² where it is small.", "Where the asymmetry is near 1, Vzz's sign and axis say little.", "The remaining notes are on the crystal's structure and ground state.", "The magnetic order is undecided, since no order with opposed spins was tried. DFT often gives a metal weak moments that the real one lacks, so this one's may not be real."]}, "run_times": {"this_property": ["r²SCAN single point with electric field gradients, 2 runs (11 atoms, spin-polarised): 4.2 min (200 k-points) and 73 min (384 k-points) on 16 vCPUs (AMD EPYC).", "r²SCAN single point, 2 runs (11 atoms, 200 k-points, spin-polarised): 5.2 to 9.8 min each on 16 vCPUs (AMD EPYC).", "Together these used 25 vCPU-hours."]}}